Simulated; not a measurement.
{"formula": "Bi2MgS4", "space_group": "R-3m", "property": "spin–orbit splittings at the band edges", "method": {"name": "r²SCAN with spin–orbit coupling", "program": "dft", "known_error": "In our tests on 11 semiconductors with no atom heavier than tellurium, r²SCAN's split-off energies were typically 5% under the measured ones (in Carrier and Wei, arXiv:cond-mat/0403409), while its gaps are usually too narrow, and its spin splittings have had only one test against measurement (Sakano et al., arXiv:1205.3005)."}, "notes": ["The bands, and so the gap, were made self-consistent with spin–orbit coupling, with no atom moved.", "The crystal has an inversion, which with time reversal keeps every level twofold, so no band's spins are split.", "The remaining notes are on the crystal's structure and ground state.", "Without spin–orbit coupling, the gap in r²SCAN+rVV10 of a compound of Pb, Bi or Po can be far wider than the real one, as it is in PbTe and Bi₂Te₃.", "With spin–orbit coupling a gap in r²SCAN+rVV10 is usually too narrow, so it needn't be nearer the real one than the gap without."], "caution": "The crystal's structure or ground state is in some doubt; see the notes after the results.", "values": {"r²SCAN_gap_without_the_coupling_eV": 1.53, "r²SCAN_gap_with_the_coupling_eV": 0.85, "valence_top_at": "Γ", "conduction_bottom_at": "Γ", "valence_spin_splitting_meV": 0, "valence_spin_splitting_coefficient_α_eV_Å": 0, "conduction_spin_splitting_meV": 0, "conduction_spin_splitting_coefficient_α_eV_Å": 0}, "structure": {"cell": {"a": 3.925, "c": 37.413}, "sites": [["Mg", "3a", 0, 0, 0], ["Bi", "6c", 0, 0, 0.4225], ["S", "6c", 0, 0, 0.1285], ["S", "6c", 0, 0, 0.2963]], "relaxed_in": "r²SCAN+rVV10", "starting_structure": "a guess, made by putting other elements into a structure that a learned potential had relaxed, and scaling its cell"}, "ground_state": {"method": "r²SCAN+rVV10", "program": "dft", "energy_above_hull_meV_per_atom": 48, "magnetic_order": "none"}, "notes_on_the_results": {"notes": ["Without the coupling, neither edge is a threefold level that lies clear of the other bands, so no split-off energy is given.", "The remaining notes are on the crystal's structure and ground state.", "Another structure of this formula, one from OQMD in space group C2/m, lies 48 meV per atom below the crystal."]}, "run_times": {"this_property": ["r²SCAN single point, 2 runs (7 atoms): 5 s (64 k-points) and 8 s (256 k-points) on 4 vCPUs (AMD EPYC).", "r²SCAN single point with band energies, 2 runs (7 atoms, 64 k-points): 5 s (bands at 3 k-points) and 7 s (bands at 48 k-points) on 4 vCPUs (AMD EPYC).", "r²SCAN+SOC single point with band energies (7 atoms, 64 k-points, with a search for the band edges over many further k-points): 8 s on 16 vCPUs (AMD EPYC).", "Together these used 3.8 vCPU-minutes."]}}